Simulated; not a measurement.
{"material": "amorphous As₃₂Se₆₈", "nominal_atomic_percent": {"As": 32.0, "Se": 68.0}, "how_its_cells_were_made": "A learned potential (a NEP) cooled 6 melts of about 100 atoms (starting temperature 1200 K) at 0.7 K/ps, under 0.3 GPa, and another, PET-MAD, annealed them. VASP, in r²SCAN+rVV10 without spin, then relaxed each glass's atoms and volume at 0 K. The melts were cooled under a load, which was chosen to bring six trial glasses near their measured densities. So fast a quench leaves more disorder than a real glass has, and the composition may really crystallise or unmix.", "cell": "Number 3 of 6. One cell's values scatter about the glass's.", "atoms_in_the_cell": {"As": 32, "Se": 68}, "structure": {"method": "A learned potential's quench, last relaxed in r²SCAN+rVV10 by our DFT code.", "cubic_cell_side_angstrom": 14.308, "positions_angstrom": {"As": [[2.08, 10.99, 9.25], [8.96, 13.95, 3.78], [11.91, 9.82, 3.24], [4.51, 5.99, 10.56], [2.58, 3.86, 12.78], [8.22, 3.57, 3.76], [7.88, 3.35, 11.43], [14.11, 12.0, 13.55], [12.44, 12.9, 8.08], [7.17, 2.31, 6.85], [11.97, 2.3, 7.37], [1.56, 9.35, 0.12], [14.22, 7.13, 2.51], [4.15, 9.27, 2.57], [13.99, 0.73, 4.59], [9.89, 7.56, 7.95], [8.22, 9.73, 13.37], [1.41, 1.37, 1.16], [8.02, 13.62, 8.99], [12.64, 8.52, 9.69], [4.1, 3.48, 1.66], [5.5, 7.67, 5.25], [6.05, 0.81, 13.82], [0.02, 4.25, 5.27], [1.59, 6.09, 13.15], [12.13, 5.7, 13.06], [6.2, 12.62, 1.97], [10.69, 11.96, 11.08], [5.76, 10.89, 9.01], [1.56, 13.22, 6.49], [6.83, 5.93, 1.72], [3.45, 0.88, 11.85]], "Se": [[13.89, 8.85, 4.16], [6.17, 8.51, 13.2], [12.05, 6.06, 2.48], [1.17, 11.47, 1.18], [1.69, 3.77, 1.52], [8.38, 4.19, 7.78], [0.09, 1.55, 13.44], [7.8, 11.86, 3.66], [11.97, 2.01, 4.95], [9.16, 6.29, 0.25], [13.6, 0.72, 8.23], [4.58, 6.21, 8.06], [6.84, 1.16, 11.56], [14.1, 8.29, 7.77], [7.32, 11.91, 10.53], [7.13, 9.03, 6.51], [3.02, 7.47, 11.87], [3.53, 8.91, 5.12], [1.45, 2.29, 5.1], [13.68, 8.31, 0.46], [4.68, 0.21, 8.18], [11.06, 7.06, 5.86], [10.97, 13.26, 2.6], [9.34, 2.97, 9.53], [4.6, 13.37, 12.95], [10.9, 9.71, 8.46], [6.4, 8.63, 3.13], [10.13, 14.08, 10.09], [6.17, 3.53, 5.04], [5.4, 2.53, 8.43], [1.88, 8.63, 8.74], [11.39, 6.44, 9.46], [6.68, 8.64, 8.78], [7.29, 3.46, 1.55], [1.2, 0.0, 12.06], [0.89, 10.21, 12.29], [4.36, 12.55, 4.41], [2.8, 0.4, 9.56], [3.38, 7.16, 1.58], [3.35, 11.83, 7.38], [14.1, 5.61, 11.61], [9.44, 8.55, 0.82], [13.53, 4.12, 7.54], [13.0, 11.87, 10.22], [9.47, 8.53, 11.65], [9.69, 2.8, 13.0], [14.12, 11.6, 6.85], [4.4, 5.53, 3.01], [10.98, 12.96, 13.24], [12.63, 4.51, 0.82], [11.97, 10.98, 14.08], [3.3, 4.55, 7.02], [4.03, 10.57, 10.64], [10.14, 8.86, 4.67], [8.35, 6.0, 3.59], [2.02, 12.55, 4.18], [5.2, 0.14, 3.26], [7.76, 13.69, 0.45], [3.13, 4.09, 10.46], [11.69, 3.55, 12.03], [12.24, 12.04, 4.16], [8.55, 6.49, 12.17], [9.84, 13.88, 6.06], [4.99, 10.13, 0.11], [1.73, 5.86, 5.71], [13.61, 0.88, 2.16], [4.76, 4.27, 13.77], [8.65, 12.16, 7.16]]}}, "density": {"method": "The volume that VASP's r²SCAN+rVV10 gave after the learned potential's quench.", "known_error": "It was about 4% under the measured density in 32 chalcogenide glasses and films.", "g_per_cm3": 4.4}, "thermal_conductivity": {"method": "Calculated by the harmonic theory of Allen and Feldman, in r²SCAN+rVV10 without spin, by our plane-wave PAW DFT code. That relaxed the cell's atoms again at its volume, to 0.003 eV/Å, and found its force constants by perturbation theory, at 300 eV and Γ. They were interpolated to 4×4×4 wavevectors, with the long-ranged forces of the Born charges. A mode's diffusivity sums its couplings to the others by the heat flux, and we gave that sum's delta function a Gaussian's standard deviation of 0.36 meV, which is four spacings of the lower half of the modes. The modes have Bose–Einstein statistics, and the structure is frozen at every temperature. Anharmonicity, the long free paths of sound waves, any electrons' heat and a film's interfaces are left out.", "known_error": "It usually reads low, and it failed its check on changes. For about 35 chalcogenide glasses and films at room temperature, it gave a median of about 0.75 of the measured value, and 0.6 to 1.15 for eight in ten. Most bulk selenides read about 0.7, as did Ge₂Sb₂Te₅, the best-measured film, while one laboratory's films and two Te-rich glasses mostly read high. It followed the changes among bulk Ge–Ga–Se glasses, but among like tellurides it did worse than assuming none. Other temperatures are unchecked, and many such glasses soften or crystallise below 600 K.", "at_300_k_w_per_m_k": 0.149, "along_x_y_and_z_at_300_k_w_per_m_k": [0.162, 0.12, 0.163], "by_temperature_w_per_m_k": {"100 K": 0.134, "150 K": 0.142, "200 K": 0.146, "250 K": 0.148, "300 K": 0.149, "400 K": 0.15, "500 K": 0.15, "600 K": 0.15}}, "dielectric_response": {"method": "Perturbation theory in r²SCAN+rVV10 by our DFT code, on one shifted k-point, with the ions' part from the harmonic modes at Γ. One soft mode can dominate that part in a cell.", "known_error": "These weren't checked against measurements, and defect levels in a quenched cell's gap can inflate them. In 99 chalcogenide cells the electronic constant was a median 6% above that of a method in VASP, and the static one 9%.", "electronic_dielectric_constant": 8.2, "static_dielectric_constant": 11.3, "mean_born_charges_e": {"As": 1.74, "Se": -0.82}}, "run_times": ["r²SCAN+rVV10 relaxation, perturbation theory with a field and Allen–Feldman sums in our DFT code (100 atoms): 1,180 s on 16 vCPUs (AMD EPYC)."]}